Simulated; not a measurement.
{"formula": "CaPbCdCl6", "space_group": "P-31c", "property": "relaxed structure and formation energy", "method": {"name": "r²SCAN+rVV10", "program": "dft"}, "notes": ["A learned potential took the relaxation's first steps, and DFT finished it. No distortion of lower symmetry was looked for, except any that an order of spins or orbitals brings, so the crystal may be unstable against one.", "The values with spin–orbit coupling rest on a further run, with no atom moved. All the others leave it out. In our tests on four compounds of Pb, formation energies lay 0.12 eV per atom below measured enthalpies on average without the coupling, and 0.03 below with it.", "The hull is built from a list of measured and predicted phases of these elements, in the same method. Most of those were relaxed by a learned potential and then loosely by DFT, which in a few left the potential's cell as it was.", "Without spin–orbit coupling, which lowers free atoms of Tl, Pb, Bi and Po, the cohesive energy is too high.", "The formation energy is relative to fcc Ca, fcc Pb, hcp Cd and Cl₂ molecules.", "Our list of phases has no other structure of this formula, so none was compared.", "Without spin–orbit coupling, the gap in r²SCAN+rVV10 of a halide of Tl or Pb is typically about 10% too narrow.", "With spin–orbit coupling a gap in r²SCAN+rVV10 is usually too narrow, so it needn't be nearer the real one than the gap without."], "structure": {"cell": {"a": 6.851, "c": 12.317}, "sites": [["Ca", "2c", "1/3", "2/3", 0.25], ["Pb", "2b", 0, 0, 0], ["Cd", "2d", "2/3", "1/3", 0.25], ["Cl", "12i", 0.0106, 0.3585, 0.6287]], "relaxed_in": "r²SCAN+rVV10", "before_relaxation": {"source": "a calculated one from the Alexandria database", "space_group": "P-31c", "cell": {"a": 6.939, "c": 12.604}, "sites": [["Ca", "2c", "1/3", "2/3", 0.25], ["Pb", "2b", 0, 0, 0], ["Cd", "2d", "2/3", "1/3", 0.25], ["Cl", "12i", 0.0095, 0.3555, 0.6306]]}}, "values": {"formation_energy_eV_per_atom": -1.866, "energy_above_hull_meV_per_atom": 34, "cohesive_energy_eV_per_atom": 3.48, "band_gap_eV": 4.12, "gap_is_direct": false, "least_direct_gap_eV": 4.23, "density_g_per_cm3": 3.8, "volume_Å3_per_atom": 27.81, "magnetic_order": "none", "formation_energy_with_spin_orbit_eV_per_atom": -1.829, "band_gap_with_spin_orbit_eV": 3.55, "least_direct_gap_with_spin_orbit_eV": 3.55, "dimensions_of_bonding": 3, "is_polar": false, "nearest_neighbours_Å": {"Cd–Cl": 2.63, "Ca–Cl": 2.72, "Pb–Cl": 2.89}, "neighbours": {"Ca": "6 Cl at 2.72 Å [CaCl₆ octahedron, angles 83 to 93°]", "Pb": "6 Cl at 2.89 Å [PbCl₆ octahedron]", "Cd": "6 Cl at 2.63 Å [CdCl₆ octahedron]", "Cl": "1 Cd at 2.63 Å, 1 Ca at 2.72 Å and 1 Pb at 2.89 Å"}, "shortest_distances_of_other_pairs_Å": {"Ca–Cd": 3.96}, "lowest_mixture_of_other_formulas": [{"formula": "CdCl2", "space_group": "R-3m", "share_of_atoms": 0.333, "formation_energy_eV_per_atom": -1.429, "structure_is_from": "the Materials Project"}, {"formula": "PbCl2", "space_group": "Pnma", "share_of_atoms": 0.333, "formation_energy_eV_per_atom": -1.464, "structure_is_from": "the Materials Project"}, {"formula": "CaCl2", "space_group": "Pbca", "share_of_atoms": 0.333, "formation_energy_eV_per_atom": -2.808, "structure_is_by_analogy": true}], "energy_above_that_mixture_meV_per_atom": 34}, "notes_on_the_results": {"notes": ["Through its 6 Cl, Ca shares edges with 3 Cd, and corners with 6 Pb. Through its 6 Cl, Pb shares corners with 6 Ca and 6 Cd. Through its 6 Cl, Cd shares edges with 3 Ca, and corners with 6 Pb.", "The CaCl₂ in the mixture lies 10 meV per atom below a measured form, which is in space group Pnnm (COD 1011280).", "No moments survive from a start with parallel spins.", "The band gap is indirect, from a point near k = (0.33, 0.33, 0.42) to M. The least direct gap lies at Γ. Here k is in the reciprocal axes of the conventional cell."], "on_the_method": {"known_error": "On compounds with a large volume per atom in our tests, it missed measured formation enthalpies by 0.06 eV per atom and volumes by 1.7% on average. Its competing phases and elements may have used any of our builds. Put on one zero, their energies agreed within 0.13 meV per atom in nine of ten, but about one magnetic run in fifty ended in another state."}}, "run_times": {"relaxation_and_ground_state": ["The learned potential PET-MAD, first guess at the structure, which DFT may not use (18 atoms): 9 s on 4 vCPUs (AMD EPYC).", "r²SCAN+rVV10 single point, 3 runs (18 atoms): from 14 s (18 k-points) to 30 s (32 k-points, spin-polarised) on 4 vCPUs (Intel Xeon), summing to 63 s.", "r²SCAN+rVV10 relaxation (18 atoms, 32 k-points, 5 steps): 11 s on 16 vCPUs (Intel Xeon).", "r²SCAN+rVV10 single point with band energies, 3 runs (18 atoms, 32 k-points): from 9 s (bands at 16 k-points) to 13 s (bands at 21 k-points) on 16 vCPUs (Intel Xeon), summing to 35 s.", "r²SCAN+rVV10 single point with band energies (18 atoms, 32 k-points, bands at 6 k-points): 25 s on 4 vCPUs (Intel Xeon).", "r²SCAN+rVV10+SOC single point with band energies, 2 runs (18 atoms, 18 k-points): 12 s (bands at 9 k-points) and 14 s (with a search for the band edges over many further k-points) on 16 vCPUs (Intel Xeon).", "Together these used 26 vCPU-minutes."]}}